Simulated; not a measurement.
{"formula": "SrCaSe2", "space_group": "P4/nmm", "property": "point defect", "of": {"defect": "interstitial Ca"}, "method": {"name": "r²SCAN+rVV10 supercell at one k-point, searched from several starting structures in PBEsol, corrected for its size, and set against HSE06's band edges", "program": "VASP 6.6.1, with our DFT code for the band edges and the permittivity, and pydefect 0.10.1 for the correction"}, "notes": ["Charges from +2 to −2 were calculated, in a supercell of 48 atoms whose images lie 9.6 Å apart. There, at one mean-value k-point, away from Γ, VASP relaxed eleven defect structures with PBEsol, and then, with r²SCAN+rVV10, the best at each charge that the defect held. A relaxation stops, often at its first step in the second functional, once it is predicted to gain under 4 meV more in the first or 8 meV in the second, and that gain is counted. One that runs out of steps may have up to 50 meV left. The size correction (after Kumagai and Oba) uses a static permittivity of 10.7 to 11.3 by axis.", "Only its likeliest places were calculated, so a lower one may have been missed. Only the nearest neighbours are listed, so longer bonds may be left out. HSE06 often makes so wide a gap too narrow, by a few tenths of an eV or, in the widest, by over 2 eV, so levels may lie further from one edge or both than is given, and one just inside the true gap may be missed. The edges' error also passes into the formation energies of charged states, and of those with a shallow or localised carrier.", "The remaining notes are on the crystal's structure and ground state.", "The gap in r²SCAN+rVV10 is typically 20 to 30% too narrow, by our tests."], "caution": "Some of these results are doubtful; see the notes after them.", "values": {"host_band_gap_eV": 2.99, "stable_charges": [2, 1, 0], "further_charges_may_be_stable": true, "transition_levels": [{"charges": "+2/+1", "above_valence_band_eV": 2.93, "below_conduction_band_eV": 0.06}, {"charges": "+1/0", "above_valence_band_eV": null, "below_conduction_band_eV": null}], "formation_energy_with_fermi_level_at_valence_band_top_eV": {"+2": -1.9, "+1": 1.03, "0": null}, "formation_energy_with_fermi_level_in_mid_gap_eV": 1.09, "growth_for_these_energies": {"favours_the_defect": "most", "chemical_potentials_from_elements_at_0_K_eV": {"Ca": 0.0}, "in_equilibrium_with": ["the phases into which the crystal would decompose, in its place", "elemental Ca"]}, "opposite_growth": {"chemical_potentials_from_elements_at_0_K_eV": {"Ca": -4.67}, "in_equilibrium_with": ["the phases into which the crystal would decompose, in its place", "elemental Se", "solid CaSe from the Materials Project"], "adds_to_formation_energy_eV": 4.67}, "unpaired_electrons": {"+2": 0, "+1": 1}}, "structure": {"origin_choice": 2, "cell": {"a": 4.31, "c": 12.135}, "sites": [["Sr", "2c", 0.25, 0.25, 0.1284], ["Ca", "2c", 0.25, 0.25, 0.6216], ["Se", "2c", 0.25, 0.25, 0.3809], ["Se", "2c", 0.25, 0.25, 0.8688]], "relaxed_in": "r²SCAN+rVV10", "starting_structure": "a calculated one from the Open Quantum Materials Database"}, "ground_state": {"method": "r²SCAN+rVV10", "program": "our DFT code", "energy_above_hull_meV_per_atom": 20, "magnetic_order": "none"}, "notes_on_the_results": {"notes": ["Aligned by the mean electrostatic potential, HSE06's valence-band top lies 0.30 eV below r²SCAN+rVV10's, and its conduction-band bottom 0.19 eV above r²SCAN+rVV10's, whose gap is 2.50 eV with the supercell's settings. Unless it is said below, a deep level stays put while those edges move, so its depth changes by that edge's shift.", "The level (+1/0) isn't given: a further electron may well be held like the one before it, but this method can't show how deeply. It isn't known whether the defect can turn negative. At a charge of +1 the electron has a wide orbital made of the band's own states, so that electron's energy is counted from the conduction-band bottom, and moves with it from r²SCAN to HSE06.", "At a charge of +2, it has 4 Se at 2.67 Å and 4 Ca at 3.09 Å. At a charge of +1, with one unpaired electron and 50% of the atoms' spin on six Ca, it has 4 Se at 2.68 Å and 4 Ca at 3.08 Å.", "At a charge of 0 it or the atoms near it can rearrange, but the best such structure that was found misses being stable by 0.74 eV where it comes nearest: it has 4 Se at 2.70 Å and 4 Sr at 2.98 to 3.01 Å.", "These energies put the crystal 20 meV per atom above its competing phases of other formulas, which is within the functional's error, so it is taken as level with them, which narrows the chemical potentials' range or fixes them.", "These further numbers aren't settled. By r²SCAN+rVV10's own states, at +2, +1, 0, −1 and −2, (+1/0) lies 0.70 eV inside the conduction band. A carrier in a wide orbital is counted from its band edge there, and moves with it from r²SCAN to HSE06. The energy of so spread an electron depends on the cell. At its one k-point, the perfect crystal's lowest empty level lies 0.50 eV above the conduction-band bottom.", "These numbers aren't settled, and are only for information. With the Fermi level at the valence-band top, the formation energy came out at 3.98 eV or less at a charge of 0. A bound isn't a run's energy, but that of the next charge with a weakly bound carrier added.", "With the Fermi level at the valence-band top, the formation energy is 8.19 eV at a charge of −1 and 11.96 eV at −2. By these runs those charges are never stable, and in a larger cell the defect may not keep them.", "With the Fermi level less than 0.95 eV above the valence-band top its energy is below zero, so it would form until it had pushed the Fermi level back.", "The remaining notes are on the crystal's structure and ground state.", "Another structure of this formula, one from Alexandria in space group R-3m, lies 10 meV per atom below the crystal."], "on_the_method": {"known_error": "This sort of defect wasn't checked systematically, but donors' levels deeper than 0.1 eV were 0.4 eV from measured ones on average, and anion vacancies' 0.6 eV; formation energies were 0.5 eV off for Schottky and Frenkel pairs, nearly all in halides, and a like calculation of neutral oxygen vacancies was 0.8 eV off."}}, "run_times": {"this_property": ["Our DFT code, r²SCAN single point, 2 runs (8 atoms): 6 s (50 k-points) and 8 s (243 k-points) on 4 vCPUs (AMD EPYC).", "Our DFT code, r²SCAN single point with band energies, 4 runs (8 atoms): from 6 s (50 k-points, bands at 5 k-points) to 13 s (50 k-points, bands at 40 k-points) on 4 vCPUs (AMD EPYC), summing to 35 s.", "Our DFT code, HSE06 single point with band energies (8 atoms, 50 k-points, bands at 2 k-points): 43 s on 16 vCPUs (AMD EPYC).", "Our DFT code, r²SCAN DFPT Γ-point phonons, permittivity and Born charges with their ground state (8 atoms, 100 k-points, further k-points of its own for the field's response): 31 s on 16 vCPUs (AMD EPYC).", "pydefect, finite-size charge corrections, 13 runs: 2 to 3 s each on 4 vCPUs, summing to 31 s.", "Its runs, timed or not, include those on the perfect crystal, and any on an element, but not those behind its hull of competing phases."]}}